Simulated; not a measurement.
{"formula": "Na5SbO5", "space_group": "C2/c", "property": "spin–orbit splittings at the band edges", "method": {"name": "r²SCAN with spin–orbit coupling", "program": "dft", "known_error": "In our tests on 11 semiconductors with no atom heavier than tellurium, r²SCAN's split-off energies were typically 5% under the measured ones (in Carrier and Wei, arXiv:cond-mat/0403409), while its gaps are usually too narrow, and its spin splittings have had only one test against measurement (Sakano et al., arXiv:1205.3005)."}, "notes": ["The bands, and so the gap, were made self-consistent with spin–orbit coupling, with no atom moved.", "The crystal has an inversion, which with time reversal keeps every level twofold, so no band's spins are split.", "The remaining notes are on the crystal's structure and ground state.", "The gap in r²SCAN is typically 20 to 30% too narrow, by our tests."], "structure": {"cell": {"a": 6.317, "b": 9.993, "c": 10.154, "beta": 107.46}, "sites": [["Na", "4e", 0, 0.169, 0.25], ["Na", "8f", 0.1633, 0.3511, 0.0779], ["Na", "8f", 0.1706, 0.1173, 0.5515], ["Sb", "4e", 0, 0.5944, 0.25], ["O", "4e", 0, 0.4019, 0.25], ["O", "8f", 0.1371, 0.3402, 0.6138], ["O", "8f", 0.204, 0.111, 0.1057]], "relaxed_in": "r²SCAN", "starting_structure": "a guess, made by putting other elements into another crystal's structure, and relaxing or resizing it with learned potentials"}, "values": {"r²SCAN_gap_without_the_coupling_eV": 2.3, "r²SCAN_gap_with_the_coupling_eV": 2.3, "valence_top_at": "Γ", "conduction_bottom_at": "Γ", "valence_spin_splitting_meV": 0, "valence_spin_splitting_coefficient_α_eV_Å": 0, "conduction_spin_splitting_meV": 0, "conduction_spin_splitting_coefficient_α_eV_Å": 0}, "ground_state": {"method": "r²SCAN", "program": "dft", "energy_above_hull_meV_per_atom": 0, "magnetic_order": "none"}, "notes_on_the_results": {"notes": ["Without the coupling, neither edge is a threefold level that lies clear of the other bands, so no split-off energy is given."]}, "run_times": {"this_property": ["r²SCAN+SOC single point with band energies (22 atoms, 45 k-points, with a search for the band edges over many further k-points): 30 s on 16 vCPUs (Intel Xeon)."]}}